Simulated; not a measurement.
{"formula": "BaLa2PtO5", "space_group": "P4/mbm", "property": "core-level shift in X-ray photoemission", "of": {"line": "Pt 4f", "reference": "platinum, in space group 225"}, "method": {"name": "r²SCAN without spin–orbit coupling, with a core electron taken out of one atom in a supercell of 36 atoms, and the valence electrons relaxed (ΔSCF). Our own script subtracts the reference crystal's result", "program": "VASP 6.6.1, with our DFT code and pydefect 0.10.1 for a charged supercell's images", "known_error": "In our tests on 16 lines of oxides with a gap, 11 shifts were 0.4 to 1.5 eV above the measured ones, by 1.1 on average, and the others, which were Ti's and those of the narrow-gap Bi₂O₂Se, were up to 0.8 below them."}, "notes": ["The hole leaves the supercell charged. The screening part includes a correction of +0.48 eV for its periodic images, with the electrons' permittivity of 5.2 to 5.5 that our DFT code gives in r²SCAN.", "Counted from the valence band's top, as the known error's measurements of such crystals are too, a shift tells as much of that top as of the atom's charge. Counted from the Fermi level, as most spectra are, the line would lie higher by up to that top's real distance from the conduction band. The top is r²SCAN's, whose error differs between kinds of state, so a small shift between two crystals with unlike tops may be the functional's.", "A positive shift is a higher binding energy than the reference's. The initial-state part is from the level's depth in the ground state, and the screening part is positive where the hole is screened less well than in the reference. Satellites, vibrations and surfaces are left out.", "The level's depth is from the crystal's own cell, and the screening part from two runs of the supercell with the same settings, with the hole and without. There the hole's atom is a species of its own, and the others may have softer PAW files.", "The reference was calculated at its measured structure.", "The remaining notes are on the crystal's structure and ground state.", "In our tests on compounds of Rh, Ir, Pd, Pt or Au with oxygen or a halogen, the gap in r²SCAN was typically 30 to 50% narrower than HSE06's, which may itself be too wide.", "With spin–orbit coupling a gap in r²SCAN is usually too narrow, so it needn't be nearer the real one than the gap without."], "values": {"binding_energy_from_the_valence_band_top_eV": 72.39, "binding_energy_shift_eV": 1.32, "initial_state_part_eV": -0.53, "screening_part_eV": 1.85, "counted_from": "the valence band's top", "reference_counted_from": "the Fermi level"}, "structure": {"cell": {"a": 6.908, "c": 5.945}, "sites": [["Ba", "2a", 0, 0, 0], ["La", "4h", 0.1753, 0.6753, 0.5], ["Pt", "2d", 0, 0.5, 0], ["O", "2b", 0, 0, 0.5], ["O", "8k", 0.3586, 0.8586, 0.2464]], "relaxed_in": "r²SCAN", "starting_structure": "a measured one from the Crystallography Open Database"}, "ground_state": {"method": "r²SCAN", "program": "our DFT code", "energy_above_hull_meV_per_atom": 0, "magnetic_order": "none"}, "run_times": {"this_property": ["Our DFT code, r²SCAN DFPT permittivity and Born charges with their ground state (18 atoms, 72 k-points, further k-points of its own for the field's response): 16 s on 16 vCPUs (AMD EPYC).", "pydefect, image-charge correction: 2 s on 4 vCPUs (AMD EPYC).", "Its runs, timed or not, include those on its reference."]}}